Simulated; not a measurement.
{"formula": "KCaCu2Cl6", "space_group": "P-1", "property": "magnetic ground state among collinear orders", "method": {"name": "r²SCAN+U+rVV10 (U = 3 eV on Cu)", "program": "dft", "known_error": "It can choose the wrong order, or give one to a crystal that really has none, and on three antiferromagnets of divalent Cu in our tests, r²SCAN with a U made the strongest coupling 1.3 to 1.9 times the measured one. Its competing phases and elements may have used any of our builds. Put on one zero, their energies agreed within 0.13 meV per atom in nine of ten, but about one magnetic run in fifty ended in another state."}, "notes": ["The moments are spins alone, and a site's is that within a sphere whose radius is about 0.4 of its atom's shortest bond.", "A label such as Cl1 counts that element's sites, in the structure's order."], "caution": "Some of these results are doubtful; see the notes after them.", "structure": {"cell": {"a": 6.554, "b": 6.884, "c": 7.664, "alpha": 91.24, "beta": 114.39, "gamma": 116.25}, "sites": [["K", "1a", 0, 0, 0], ["Ca", "1g", 0, 0.5, 0.5], ["Cu", "2i", 0.4925, 0.2283, 0.7006], ["Cl", "2i", 0.1891, 0.2666, 0.7335], ["Cl", "2i", 0.1932, 0.4437, 0.264], ["Cl", "2i", 0.4497, 0.8949, 0.7119]], "relaxed_in": "r²SCAN+U+rVV10 (U = 3 eV on Cu)", "starting_structure": "a calculated one from the Alexandria database"}, "values": {"magnetic_order": "ferromagnetic", "kind_of_order_is_decided_in_this_method": false, "net_moment_μB_per_formula_unit": 1.0, "magnetisation_T": 0.043, "site_moments_μB": {"Cu": 0.33, "Cl1": 0.05, "Cl2": 0.03, "Cl3": 0.04}, "spin_polarisation_at_fermi_level_percent": -100, "whole_band_gap_of_the_insulating_spin_eV": 4.85, "list_of_orders": [{"order": "parallel spins", "energy_meV_per_magnetic_atom": 0}, {"order": "spins opposed in none of the Cu–Cu pairs at 4.41 Å, none at 4.89 Å, none at 5.12 Å and all at 5.60 Å", "energy_meV_per_magnetic_atom": 0.7}, {"order": "spins opposed in none of the Cu–Cu pairs at 4.41 Å, all at 4.89 Å, all at 5.12 Å and none at 5.60 Å", "energy_meV_per_magnetic_atom": 3.1}, {"order": "spins opposed in none of the Cu–Cu pairs at 4.41 Å, all at 4.89 Å, all at 5.12 Å and all at 5.60 Å", "energy_meV_per_magnetic_atom": 3.7}, {"order": "spins opposed in all of the Cu–Cu pairs at 4.41 Å, all at 4.89 Å, all at 5.12 Å and none at 5.60 Å", "energy_meV_per_magnetic_atom": 11.0}]}, "ground_state": {"method": "r²SCAN+U+rVV10", "program": "dft", "energy_above_hull_meV_per_atom": 94}, "notes_on_the_results": {"notes": ["By their coarse meshes of k-points, the list's energies can be several meV off.", "The polarisation is averaged over about 0.1 eV, and is negative since it favours the minority spin.", "The magnetic order is undecided, since the lowest states are too close to rank with confidence. One of them has opposed spins and no net moment, and the values are for another.", "This is the lowest state found from 22 collinear starts. The list's distances and energies, per Cu, are from rougher runs with fewer k-points, on the structure relaxed from parallel spins. With the full k-points, and relaxed only where that promised a gain, the best other state lies 0.7 meV per Cu higher. The list leaves out further states, from +4.4 up.", "The electrons with a U may settle in several states, and this is the lowest that a search found in this cell.", "It is a half-metal, with its gap in the majority spin.", "The crystal comes out as a metal with its U, which suits insulators: a U favours moments, and an order of charges or orbitals that would open a gap can be missed."]}}